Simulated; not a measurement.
{"formula": "Ba4Au", "space_group": "Pm-3m", "property": "optical response and colour of a metal", "method": {"name": "r²SCAN", "program": "dft", "known_error": "In our tests on 21 metals, its reflectance near 633 nm missed the measured one by 4 percentage points in the median, but by 19 to 28 in copper, TiN and AuAl₂, and in an earlier test by 38 in VN."}, "notes": ["The spectrum is that of independent particles, without local fields or spin–orbit coupling. The free electrons' damping isn't calculated, but taken as 0.1 eV. The transitions between bands are smeared by 0.1 eV, and their lifetimes, which would smooth peaks and dips, are left out.", "A reflectance is a flat surface's at normal incidence, and the colour is that of its mirror reflection in daylight. They and ε are means over polarisations. The film is free-standing and has that mean ε, and the sunlight is AM1.5G. The sphere is far smaller than the wavelength, and a value for a range is a mean over photon energy. The dip is the lowest clear local minimum from 390 to 750 nm, and its place is only rough.", "r²SCAN puts the filled d bands of Au too high, so any transitions from them begin too low, in a true metal by some tenths of an eV.", "The lowest plasmon is taken as the first energy at which ε₁ rises through zero with an ε₂ under 2, or under 5 if that zero is sharp. The strongest peak of energy loss can lie far higher."], "caution": "Some of these results are doubtful; see the notes after them.", "values": {"unscreened_plasma_energy_of_free_electrons_eV": 1.99, "lowest_plasmon_eV": 3.68, "interband_onset_eV": null, "width_of_clear_window_above_plasmon_eV": 0.05, "reflectance_percent": {"450 nm": 54, "550 nm": 60, "633 nm": 67, "650 nm": 66}, "permittivity_at_633_nm": {"ε1": -8.6, "ε2": 7.9}, "dip_in_reflectance": {"wavelength_nm": 460, "reflectance_percent": 54}, "interband_ε2": {"0.5 eV": 54, "0.75 eV": 25, "1 eV": 23, "1.25 eV": 23, "1.5 eV": 15, "2 eV": 6.9, "3 eV": 2.1, "5 eV": 2.7}, "plasmonic_quality_−ε1/ε2_at_633_nm": 1.1, "colour_CIELAB": {"L*": 82, "a*": 4, "b*": 4, "C*": 5}, "sunlight_absorbed_by_an_opaque_piece_percent": 39, "daylight_through_a_10_nm_film_percent": 53, "absorption_of_a_small_sphere_in_water_um2_per_um3": {"400 to 700 nm": 63, "700 to 1350 nm": 7.7}, "mean_interband_ε2_from_800_to_2500_nm": 26}, "structure": {"cell": {"a": 6.569}, "sites": [["Ba", "1a", 0, 0, 0], ["Ba", "3c", 0, 0.5, 0.5], ["Au", "1b", 0.5, 0.5, 0.5]], "relaxed_in": "r²SCAN", "starting_structure": "a calculated one from the Alexandria database"}, "ground_state": {"method": "r²SCAN", "program": "dft", "energy_above_hull_meV_per_atom": 13, "magnetic_order": "none"}, "notes_on_the_results": {"notes": ["The mean ε₁ first rises through zero at 0.25 eV, but with an ε₂ of 89 that is too damped to count as a plasmon. The lowest zero that is sharp, or has little loss, is the plasmon at 3.68 eV.", "Up to 8 eV, the mean ε₂ of the transitions between bands has local peaks of 3.7 at 5.2 eV and 1.0 at 7.2 eV. It is already over 1 at 0.3 eV, the lowest energy that is looked at, so no onset is given. But it falls under 1 higher up. Counting only energies below 5 eV, it stays there longest from 3.44 eV, and that stretch ends at 3.72 eV. It stays under 1 from the plasmon up to 3.72 eV, which is a clear window of 0.05 eV, less than the transitions are smeared by.", "Between 0.5 and 5 eV, a small sphere of it in water absorbs with its most prominent peak at 3.05 eV, where its cross-section for each volume is 155 μm² per μm³ and ε is −2.9 + 1.9i. The sphere's plasmon needs ε₁ near −3.5 and a small ε₂.", "The remaining notes are on the crystal's structure and ground state.", "Another structure of this formula, one from our own calculations in space group I4/mmm, lies 7 meV per atom below the crystal."]}, "run_times": {"this_property": ["r²SCAN single point with independent-particle optics (5 atoms, 256 k-points, 123 bands, k·p interpolation between the k-points): 39 s on 4 vCPUs (AMD EPYC)."]}}